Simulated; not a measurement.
{"formula": "C16H20MnN6O8", "space_group": "P-1", "property": "relaxed structure and formation energy", "method": {"name": "r²SCAN+rVV10", "program": "dft", "known_error": "On molecular and organic crystals with hydrogen in our tests, none with a Hubbard U, it put 14 formation energies 0.1 eV per atom below their measured enthalpies, and made volumes 5% too small, on average. Its competing phases and elements may have used any of our builds. Put on one zero, their energies agreed within 0.13 meV per atom in nine of ten, but about one magnetic run in fifty ended in another state."}, "notes": ["The hull is built from a list of measured and predicted phases of these elements, in the same method. Most of those were relaxed by a learned potential and then loosely by DFT, which in a few left the potential's cell as it was.", "In our tests the cohesive energies of 22 transition metals missed by 0.4 eV per atom on average, and a compound carries its elements' errors in proportion.", "The formation energy leaves out zero-point energy, which matters with so much hydrogen, and in our tests those of compounds rich in N–H bonds lay 0.06 to 0.19 eV per atom below their measured enthalpies.", "The cohesive energy is relative to free atoms, and not to free molecules.", "An organic compound can lie far above the hull and still keep, since its bonds change only over high barriers.", "The groups are judged by their atoms' distances, and leave out bonds to metals.", "A label such as C1 counts that element's sites, in the structure's order.", "The formation energy is relative to antiferromagnetic δ-Mn (lower in r²SCAN+rVV10 than its usual form), graphite, O₂ molecules, N₂ molecules and H₂ molecules.", "Our list of phases has no other structure of this formula, so none was compared.", "Without a U, the gap in r²SCAN+rVV10 of a compound with moments on an open d shell can be several times too narrow.", "r²SCAN+rVV10 can choose the wrong magnetic order, or give one to a crystal that really has none."], "caution": "Some of these results are doubtful; see the notes after them.", "values": {"formation_energy_eV_per_atom": -0.445, "energy_above_hull_meV_per_atom": 173, "cohesive_energy_eV_per_atom": 4.86, "band_gap_eV": 1.2, "gap_is_direct": false, "least_direct_gap_eV": 1.21, "density_g_per_cm3": 1.83, "volume_Å3_per_atom": 8.51, "magnetic_order": "ferromagnetic", "kind_of_order_is_decided_in_this_method": false, "net_moment_μB_per_formula_unit": 5.0, "covalent_groups_of_non_metals_per_formula_unit": {"C8H6N3O2": 2, "H2O": 4}, "dimensions_of_bonding": 0, "is_polar": false, "nearest_neighbours_Å": {"O–H": 0.97, "N–H": 1.04, "C–H": 1.08, "C–O": 1.26, "C–N": 1.32, "C–C": 1.37, "Mn–O": 2.14}, "neighbours": {"Mn": "4 O (2 at 2.14 and 2 at 2.24 Å) and 2 N at 2.27 Å [MnO₄N₂ octahedron, angles 76 to 104°]", "C1 and C2": "1 H at 1.08 Å and 2 C at 1.37 to 1.40 Å (C–C–C 118 to 120°)", "C3 and C4": "1 N at 1.34 to 1.35 Å and 2 C at 1.40 to 1.48 Å", "C5": "3 C (2 at 1.40 and 1 at 1.45 Å)", "C6 and C8": "1 O at 1.26 to 1.29 Å, 1 N at 1.32 to 1.34 Å and 1 C at 1.45 to 1.46 Å", "C7": "3 H (2 at 1.09 and 1 at 1.10 Å) and 1 C at 1.48 Å", "O1": "2 H at 0.97 and 0.98 Å (107° apart)", "O2": "2 H at 0.99 Å (102° apart) and 1 Mn at 2.24 Å", "O3": "1 C at 1.29 Å and 1 Mn at 2.14 Å (C–O–Mn 116°)", "O4": "1 C at 1.26 Å", "N1": "2 C at 1.34 and 1.35 Å (119° apart) and 1 Mn at 2.27 Å", "N2": "1 C at 1.32 Å and 1 N at 1.36 Å (C–N–N 117°)", "N3": "1 H at 1.04 Å, 1 C at 1.34 Å and 1 N at 1.36 Å (C–N–N 128°)", "H1, H4, H6, H7 and H10": "1 C at 1.08 to 1.10 Å", "H2 and H3": "1 O at 0.97 to 0.98 Å, facing 1 O at 1.77 to 1.93 Å (O–H···O 152 to 169°)", "H5 and H8": "1 O at 0.99 Å, facing 1 O at 1.66 to 1.72 Å (O–H···O 163 to 172°)", "H9": "1 N at 1.04 Å, facing 1 O at 1.80 Å (N–H···O 176°)"}, "lowest_mixture_of_other_formulas": [{"formula": "NH4CH2O2N", "space_group": "Ibam", "share_of_atoms": 0.593, "formation_energy_eV_per_atom": -0.731, "structure_is_from": "the Materials Project"}, {"formula": "C", "share_of_atoms": 0.26}, {"formula": "MnO(OH)", "space_group": "P2_1/c", "share_of_atoms": 0.078, "formation_energy_eV_per_atom": -1.754, "structure_is_from": "the Materials Project"}, {"formula": "NH3·H2O", "space_group": "Pbca", "share_of_atoms": 0.069, "formation_energy_eV_per_atom": -0.675}], "energy_above_that_mixture_meV_per_atom": 173}, "structure": {"cell": {"a": 7.42, "b": 7.49, "c": 8.773, "alpha": 84.75, "beta": 72.37, "gamma": 69.05}, "sites": [["Mn", "1a", 0, 0, 0], ["C", "2i", 0.0583, 0.2444, 0.4384], ["C", "2i", 0.109, 0.6522, 0.4438], ["C", "2i", 0.1371, 0.7105, 0.2842], ["C", "2i", 0.1518, 0.0234, 0.6408], ["C", "2i", 0.1932, 0.0773, 0.481], ["C", "2i", 0.2801, 0.8415, 0.6867], ["C", "2i", 0.3109, 0.5935, 0.155], ["C", "2i", 0.3698, 0.954, 0.3663], ["O", "2i", 0.1774, 0.4522, 0.7981], ["O", "2i", 0.2245, 0.1343, 0.0013], ["O", "2i", 0.2313, 0.7881, 0.8331], ["O", "2i", 0.4224, 0.9915, 0.2197], ["N", "2i", 0.0085, 0.871, 0.2435], ["N", "2i", 0.4393, 0.7311, 0.5794], ["N", "2i", 0.477, 0.7929, 0.4257], ["H", "2i", 0.0836, 0.291, 0.3154], ["H", "2i", 0.1687, 0.3756, 0.8939], ["H", "2i", 0.2009, 0.5657, 0.823], ["H", "2i", 0.2217, 0.5252, 0.471], ["H", "2i", 0.2746, 0.0989, 0.0959], ["H", "2i", 0.2583, 0.5124, 0.0911], ["H", "2i", 0.3747, 0.6842, 0.0675], ["H", "2i", 0.3505, 0.0882, 0.9115], ["H", "2i", 0.3983, 0.3018, 0.6535], ["H", "2i", 0.426, 0.4915, 0.2035]], "relaxed_in": "r²SCAN+rVV10", "before_relaxation": {"source": "a measured one from the Crystallography Open Database", "space_group": "P-1", "cell": {"a": 7.637, "b": 7.785, "c": 8.947, "alpha": 83.83, "beta": 71.49, "gamma": 67.41}, "sites": [["Mn", "1a", 0, 0, 0], ["C", "2i", 0.0598, 0.2398, 0.4421], ["C", "2i", 0.1043, 0.656, 0.4426], ["C", "2i", 0.1323, 0.7115, 0.285], ["C", "2i", 0.151, 0.0234, 0.641], ["C", "2i", 0.1919, 0.0742, 0.4847], ["C", "2i", 0.2769, 0.8431, 0.6876], ["C", "2i", 0.3074, 0.5937, 0.1583], ["C", "2i", 0.3675, 0.9509, 0.3705], ["O", "2i", 0.1807, 0.4561, 0.7995], ["O", "2i", 0.2239, 0.1193, 0.0018], ["O", "2i", 0.2263, 0.7926, 0.8325], ["O", "2i", 0.4184, 0.9862, 0.2261], ["N", "2i", 0.0076, 0.87, 0.2432], ["N", "2i", 0.4345, 0.7334, 0.5832], ["N", "2i", 0.4733, 0.7942, 0.4297], ["H", "2i", 0.0831, 0.2779, 0.3379], ["H", "2i", 0.166, 0.408, 0.884], ["H", "2i", 0.192, 0.547, 0.823], ["H", "2i", 0.1973, 0.5485, 0.4686], ["H", "2i", 0.257, 0.094, 0.084], ["H", "2i", 0.302, 0.4727, 0.1571], ["H", "2i", 0.3048, 0.6509, 0.0581], ["H", "2i", 0.307, 0.094, 0.941], ["H", "2i", 0.4208, 0.2779, 0.6366], ["H", "2i", 0.4277, 0.5819, 0.1784]]}}, "measured": ["The calculation began from the structure of COD 7023932 (Wang et al., Dalton transactions, 2013, doi:10.1039/c3dt51963e)."], "notes_on_the_results": {"notes": ["DFT reaches this structure both by itself and after a learned potential has taken the relaxation's first steps. No distortion of lower symmetry was looked for, except any that an order of spins or orbitals brings, so the crystal may be unstable against one.", "Its volume ends 7% smaller than in the measured structure from which it began. The calculation leaves out thermal and zero-point expansion.", "The strongest bonds, judged by their lengths, form separate MnC₁₆O₆N₆H₁₆ and H₂O groups, and the shortest contact between those is O–H at 1.66 Å. That joins two of one kind of part, and not parts of different kinds. Between atoms other than H it is O–O at 2.65 Å.", "The magnetic order is undecided, since the lowest states are too close to rank with confidence. The spins lie 7.4 Å or more apart and hardly couple, so they would be paramagnetic at all but the lowest temperatures.", "The band gap runs from the top of the valence bands at the zone-boundary point k = (0, 0.5, −0.5) in the majority spin to the bottom of the conduction bands at the zone-boundary point k = (0.5, 0, 0.5) in the other. The least direct gap within one spin lies at the zone-boundary point k = (0.5, 0, 0). Here k is in the reciprocal axes of the conventional cell."]}, "run_times": {"relaxation_and_ground_state": ["The learned potential PET-OMat, first guess at the structure, which DFT may not use (51 atoms): 41 s on 4 vCPUs (AMD EPYC).", "r²SCAN+rVV10 single point, 17 runs (spin-polarised): from 8 s (51 atoms, 3×3×3 k-mesh, light settings) to 54 s (51 atoms, 96 k-points) on 16 vCPUs (AMD EPYC), summing to 4.8 min.", "r²SCAN+rVV10 relaxation, 6 runs (spin-polarised): from 18 s (51 atoms, 3×3×3 k-mesh, 2 steps) to 84 s (51 atoms, 3×3×3 k-mesh, 14 steps) on 16 vCPUs (AMD EPYC), summing to 4.6 min.", "r²SCAN+rVV10 single point with band energies, 3 runs (51 atoms, 96 k-points, spin-polarised): from 35 s (bands at 15 k-points) to 61 s (bands at 113 k-points) on 16 vCPUs (AMD EPYC), summing to 2.5 min.", "Together these used 3.2 vCPU-hours."]}}